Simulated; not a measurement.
{"formula": "InV4Se8", "space_group": "F-43m", "property": "band gap", "method": {"name": "HSE06, without phonons or spin–orbit coupling", "program": "dft", "known_error": "In our tests on 44 magnetic insulators of 3d metals, HSE06 missed the measured gap, mostly an edge of absorption, by 0.7 eV on average, and was usually too wide."}, "notes": ["The least direct gap is taken within one spin.", "HSE06's band edges were sought on its k-mesh, at points where the ground state's bands lie at or near their edges, and where its own levels pointed to a narrower gap. So a place that symmetry doesn't fix is usually taken from those bands, and is only rough.", "HSE06 can open a false gap in a magnetic chalcogenide, pnictide or intermetallic compound of V, Cr, Fe, Co or Ni that is really a metal, or make a real gap far too wide: in one of our tests three times the measured one.", "HSE06 with spin–orbit coupling isn't set up here for magnets.", "Spin–orbit coupling, which is left out, may change this gap.", "Coordinates of k are in the reciprocal axes of the conventional cell.", "The remaining notes are on the crystal's structure and ground state.", "r²SCAN can choose the wrong magnetic order, or give one to a crystal that really has none."], "caution": "The crystal's structure or ground state is in some doubt; see the notes after the results.", "structure": {"cell": {"a": 10.506}, "sites": [["In", "4a", 0, 0, 0], ["V", "16e", 0.3907, 0.3907, 0.3907], ["Se", "16e", 0.1406, 0.1406, 0.1406], ["Se", "16e", 0.6249, 0.6249, 0.6249]], "relaxed_in": "r²SCAN", "starting_structure": "a calculated one, made by putting other elements into a structure from the Materials Project or the Crystallography Open Database and relaxing it with the learned potential PET-OMat"}, "values": {"band_gap_eV": 0.95, "gap_type": "indirect", "valence_top_at": "Γ", "conduction_bottom_at": "L", "least_direct_gap_eV": 1.19, "least_direct_gap_at": "near k = (0.33, 0.33, 0.33)", "band_gap_with_spin_orbit_eV": null}, "ground_state": {"method": "r²SCAN", "program": "dft", "energy_above_hull_meV_per_atom": 0, "band_gap_eV": 0.21, "magnetic_order": "ferromagnetic"}, "notes_on_the_results": {"notes": ["Both edges belong to the majority spin.", "The remaining notes are on the crystal's structure and ground state.", "A distortion to a lower symmetry strains the crystal by up to 0.6% and shifts atoms by up to 0.04 Å, which is averaged out in the structure that is given.", "Calculated moments can open a gap as narrow as this crystal's in one that is really a metal, as r²SCAN's do in TaSe₂, though a real gap may also be wider."]}, "run_times": {"this_property": ["HSE06 single point with band energies, 3 runs (13 atoms, 3×3×3 k-mesh, spin-polarised): from 55 s (bands at 1 k-point) to 91 s (bands at 6 k-points) on 16 vCPUs (AMD EPYC), summing to 3.8 min.", "PBEsol+U single point, 6 runs (13 atoms, 2×2×2 k-mesh, spin-polarised): 5 to 27 s each on 4 vCPUs, summing to 82 s.", "PBEsol+U search for the lowest filling of the orbitals (13 atoms, 2×2×2 k-mesh, spin-polarised, light settings): 68 s on 4 vCPUs (AMD EPYC).", "Together these used 71 vCPU-minutes."]}}